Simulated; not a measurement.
{"formula": "YAu3Ga2", "space_group": "C2/m", "property": "electric field gradients and quadrupole couplings", "method": {"name": "r²SCAN", "program": "dft", "known_error": "These runs use's own PAW data, which differ from the ground state's."}, "notes": ["The gradients are for atoms at rest. Vzz is the tensor's principal value of largest size. A coupling is the size of eQVzz/h, for the isotope's tabulated quadrupole moment Q (Stone, IAEA, INDC(NDS)-0833, 2021). A site's number counts its element's sites in the structure's order.", "Spin–orbit coupling is left out, which can move the gradients at and beside Au. In our tests it moved some heavy elements' by next to nothing, and Bi's in Bi₂Se₃ by over half."], "caution": "Some of these results are doubtful; see the notes after them.", "values": {"sites": {"Y": {"Vzz_1e21_V_per_m2": 4.54, "asymmetry": 0.18}, "Au1": {"Vzz_1e21_V_per_m2": 17.1, "asymmetry": 0.2, "Vzz_axis": "at 89° to its shortest bond (to Ga)", "isotope": "197Au", "quadrupole_coupling_size_MHz": 226, "highest_NQR_line_MHz": 114}, "Au2": {"Vzz_1e21_V_per_m2": -15.9, "asymmetry": 0.07, "Vzz_axis": "towards a neighbouring Ga", "isotope": "197Au", "quadrupole_coupling_size_MHz": 211, "highest_NQR_line_MHz": 105}, "Au3": {"Vzz_1e21_V_per_m2": 11.0, "asymmetry": 0.77, "Vzz_axis": "towards a neighbouring Ga", "isotope": "197Au", "quadrupole_coupling_size_MHz": 146, "highest_NQR_line_MHz": 80.0}, "Ga1": {"Vzz_1e21_V_per_m2": -6.3, "asymmetry": 0.01, "isotope": "69Ga", "quadrupole_coupling_size_MHz": 26.0, "highest_NQR_line_MHz": 13.0}, "Ga2": {"Vzz_1e21_V_per_m2": 4.49, "asymmetry": 0.81, "isotope": "69Ga", "quadrupole_coupling_size_MHz": 18.6, "highest_NQR_line_MHz": 10.2}}}, "structure": {"cell": {"a": 15.932, "b": 4.449, "c": 6.667, "beta": 106.1}, "sites": [["Y", "4i", 0.121, 0, 0.1766], ["Au", "4i", 0.0655, 0, 0.6991], ["Au", "4i", 0.3108, 0, 0.0533], ["Au", "4i", 0.3596, 0, 0.4982], ["Ga", "4i", 0.2276, 0, 0.6671], ["Ga", "4i", 0.4895, 0, 0.1946]], "relaxed_in": "r²SCAN", "starting_structure": "a calculated one from the Alexandria database"}, "ground_state": {"method": "r²SCAN", "program": "dft", "energy_above_hull_meV_per_atom": 7, "magnetic_order": "none"}, "notes_on_the_results": {"notes": ["By Löwdin's projections in the DFT code, Au1's d orbitals hold 9.63 electrons, and dxy + dx²−y² − (dxz + dyz)/2 − dz² is −0.07, with z along the axis of Vzz; Au2's d orbitals hold 9.64 electrons, and dxy + dx²−y² − (dxz + dyz)/2 − dz² is +0.04, with z along the axis of Vzz; Au3's d orbitals hold 9.58 electrons, and dxy + dx²−y² − (dxz + dyz)/2 − dz² is −0.01, with z along the axis of Vzz. These counts move charge from anions to cations, so they compare only between sites with like neighbours, and to about 0.03 electron. A positive imbalance makes Vzz more positive, but uneven p orbitals, which aren't counted, often outweigh it.", "The gradient at Au1, Au2 and Au3 is less sure than the known error says. Those of linear gold(I) were 11 to 38% too small, and those of square-planar gold(III) up to 1.9 mm/s off, most of all where the measured one is near zero.", "At Y, Ga1 and Ga2, a coarser mesh of k-points may change the gradient by up to a quarter, or by 0.04 × 10²¹ V/m² where it is small.", "Where the asymmetry is near 1, Vzz's sign and axis say little."]}, "run_times": {"this_property": ["r²SCAN single point with electric field gradients (12 atoms, 960 k-points): 52 s on 16 vCPUs (Intel Xeon).", "r²SCAN single point with electric field gradients on a coarser k-mesh as a check (12 atoms, 432 k-points): 1.9 min on 4 vCPUs (Intel Xeon).", "r²SCAN single point (12 atoms, 432 k-points): 29 s on 16 vCPUs (AMD EPYC).", "Together these used 29 vCPU-minutes."]}}